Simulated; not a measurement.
{"material": "amorphous Sb₆Se₉₄", "family": "selector and phase-change alloys", "design": {"base": "Se", "second": "Sb", "second_percent": 6, "third": null, "third_percent": 0, "fourth": null, "fourth_percent": 0}, "nominal_atomic_percent": {"Sb": 6.0, "Se": 94.0}, "method": "One cell of this glass, which learned potentials quenched from the melt and DFT then relaxed. One cell's values scatter about the glass's. The melts were cooled under a load, which was chosen to bring six trial glasses near their measured densities. So fast a quench leaves more disorder than a real glass has, and the composition may really crystallise or unmix. VASP then calculated the cells in r²SCAN+rVV10 at one k-point, without spin. A cell counts as relaxed if no force is over 0.15 eV/Å. A learned potential proposes how the ions follow a strain or a field, and directions in which it slides are pinned. That can leave one cell's modulus a fifth too high. The moduli are Voigt's averages, an upper bound. Neighbours are counted within 0.4 Å of the sum of their covalent radii but not across four-membered rings, and their means are over the atoms. The mean bond length averages each kind of bond's median. The formation energy is from the elements' crystals and molecules, whose runs had their own cutoff and k-meshes, with no correction. The electrons' responses are plain r²SCAN's. The spectrum is of independent electrons on a finer mesh, with the empty bands raised by HSE06's shift. Tauc's line is fitted where α is 100,000 to 400,000 per cm. The index is at 1550 nm, from that spectrum alone. The index leaves out the defects' absorption, below the Tauc gap or under 0.25 eV in r²SCAN. A nearly gapless cell's index can be a fifth from the others'.", "check_against_measurements": {"summary": "Against measurements on chalcogenide films and glasses, this method's mean error, and its root-mean-square error in a change, were: density 3% low and 4% (32 cases, and 1 with no value); Young's modulus 14% low and 20% (32 cases); index 7% high and 11% (18 cases); dielectric constant κ 4% high and 24% (8 cases, and 2 with no value); Tauc gap 22% low and 29% (27 cases). Over amorphous materials of all sorts, they were 1% high and 2% for 50 bond lengths, and 1% high and 13% for 53 coordination numbers. Between like materials the Tauc gap did no better than predicting no change. There were too few cases to judge dielectric constant κ. No formation energy or thermal conductivity was compared.", "properties": {"density": {"bar": "met", "least_change_taken_as_resolved": "10%"}, "Young's modulus": {"bar": "missed, with an error in a change of 20%, against a bar of 13% and 44% for predicting no change", "least_change_taken_as_resolved": "22%"}, "refractive index": {"bar": "missed, with an error in a change of 11%, against a bar of 3.5% and 22% for predicting no change", "least_change_taken_as_resolved": "13%"}, "mean bond length": {"bar": "missed, with an error in a change of 2.7% among films, against a bar of 2% and 22% for predicting no change", "least_change_taken_as_resolved": "4%"}, "mean coordination number": {"bar": "missed, with an error in a change of 13% (15% among films), against a bar of 10% and 69% for predicting no change", "least_change_taken_as_resolved": "17%"}}, "failed": {"Tauc gap, between like materials": "an error in a change of 29%, against a bar of 9% and 24% for predicting no change"}}, "atoms_in_the_cell": {"Sb": 6, "Se": 94}, "density_g_per_cm3": 4.394, "youngs_modulus_gpa": 14.085, "mean_coordination": 2.08, "mean_bond_length_angstrom": 2.407, "formation_energy_ev_per_atom": 0.058, "bulk_modulus_gpa": 11.407, "shear_modulus_gpa": 5.442, "failures": [], "structure_from_the_learned_potential": {"cubic_cell_side_angstrom": 14.494, "positions_angstrom": {"Sb": [[12.937, 13.272, 7.763], [6.302, 0.548, 7.459], [6.92, 2.612, 4.198], [12.851, 9.318, 7.769], [4.684, 7.208, 5.347], [12.305, 14.093, 13.154]], "Se": [[0.088, 11.301, 8.169], [1.506, 5.276, 2.377], [3.24, 13.268, 6.071], [5.467, 10.611, 3.264], [4.214, 5.945, 12.315], [12.248, 5.17, 12.592], [0.6, 4.17, 11.293], [3.808, 9.577, 5.947], [9.037, 3.811, 13.83], [11.717, 3.934, 3.404], [4.258, 0.428, 9.168], [9.279, 2.145, 1.054], [6.051, 4.694, 13.109], [13.596, 6.908, 4.829], [5.463, 12.687, 6.285], [3.903, 7.557, 1.692], [8.256, 10.956, 14.424], [2.972, 5.769, 6.669], [0.072, 8.554, 1.001], [6.304, 0.968, 14.082], [14.446, 0.676, 8.744], [7.038, 11.82, 11.022], [5.878, 8.625, 10.414], [7.053, 2.635, 9.283], [12.7, 2.153, 9.516], [6.042, 13.986, 1.374], [9.626, 13.945, 5.494], [1.829, 10.729, 2.639], [9.595, 6.106, 1.845], [14.25, 0.28, 1.808], [6.512, 7.524, 7.096], [7.021, 14.121, 10.741], [8.035, 7.343, 0.468], [12.403, 2.495, 5.163], [8.224, 10.419, 6.824], [0.029, 0.772, 12.552], [10.358, 6.75, 8.068], [0.927, 7.704, 10.113], [2.826, 3.718, 3.524], [3.657, 12.121, 2.901], [9.284, 11.929, 8.262], [8.856, 13.63, 2.431], [2.297, 12.204, 13.188], [5.319, 0.636, 3.297], [8.257, 4.63, 5.846], [5.49, 5.869, 2.299], [5.03, 2.273, 5.95], [10.967, 13.732, 3.608], [2.81, 1.808, 0.006], [10.886, 3.27, 12.495], [2.701, 13.302, 8.35], [13.023, 4.27, 8.496], [9.119, 10.605, 4.641], [3.682, 5.871, 8.901], [6.295, 11.492, 13.237], [2.097, 0.19, 1.596], [11.039, 4.611, 7.193], [1.167, 7.209, 3.71], [13.301, 12.903, 0.776], [9.006, 7.941, 12.973], [3.595, 3.472, 9.044], [13.321, 11.628, 4.473], [10.571, 6.621, 10.368], [4.942, 8.167, 12.536], [12.769, 7.076, 1.187], [9.378, 7.067, 3.951], [1.361, 2.015, 4.162], [4.211, 0.669, 13.037], [9.362, 13.004, 0.223], [11.518, 2.42, 1.625], [8.979, 1.758, 5.674], [2.954, 9.215, 8.118], [13.819, 13.754, 5.352], [1.355, 13.64, 11.525], [13.164, 8.522, 10.211], [4.477, 10.299, 9.529], [0.849, 10.479, 4.788], [0.934, 6.402, 12.031], [14.283, 7.222, 7.049], [2.727, 3.205, 11.217], [13.883, 9.778, 13.538], [9.24, 1.848, 9.279], [1.445, 10.134, 12.515], [10.769, 8.993, 4.316], [12.768, 12.189, 11.449], [8.449, 6.202, 11.387], [6.916, 5.246, 7.642], [0.056, 3.134, 5.808], [5.284, 9.391, 1.263], [10.214, 10.201, 9.689], [5.272, 4.12, 0.773], [9.209, 0.509, 11.242], [13.475, 5.1, 0.128], [10.591, 11.192, 11.72]]}}, "structure_relaxed_by_dft": {"cubic_cell_side_angstrom": 14.551, "positions_angstrom": {"Sb": [[12.972, 13.352, 7.783], [6.341, 0.613, 7.498], [6.895, 2.488, 4.21], [12.927, 9.385, 7.846], [4.587, 7.097, 5.32], [12.431, 14.192, 13.163]], "Se": [[0.087, 11.392, 8.224], [1.444, 5.366, 2.437], [3.49, 13.274, 6.025], [5.452, 10.612, 3.205], [4.201, 6.004, 12.285], [12.289, 5.235, 12.675], [0.59, 4.193, 11.342], [3.811, 9.519, 5.927], [9.06, 3.895, 13.895], [11.608, 3.909, 3.504], [4.332, 0.39, 9.24], [9.292, 2.153, 1.023], [6.022, 4.725, 13.125], [13.677, 6.91, 4.971], [5.628, 12.593, 6.393], [3.887, 7.61, 1.639], [8.348, 11.0, 14.428], [2.94, 5.674, 6.747], [0.073, 8.596, 0.987], [6.348, 1.004, 14.209], [14.431, 0.749, 8.749], [7.133, 11.847, 11.042], [5.95, 8.7, 10.405], [7.151, 2.538, 9.265], [12.74, 2.178, 9.681], [6.147, 13.95, 1.351], [9.522, 13.818, 5.456], [1.785, 10.763, 2.659], [9.618, 6.119, 1.837], [14.318, 0.396, 1.746], [6.518, 7.479, 6.972], [7.177, 14.163, 10.804], [8.045, 7.339, 0.402], [12.388, 2.447, 5.22], [8.208, 10.44, 6.918], [0.147, 0.768, 12.617], [10.412, 6.785, 8.063], [0.91, 7.772, 10.242], [2.782, 3.824, 3.622], [3.645, 12.131, 2.865], [9.337, 11.902, 8.346], [8.911, 13.671, 2.358], [2.398, 12.302, 13.235], [5.312, 0.443, 3.277], [8.292, 4.524, 5.773], [5.485, 5.935, 2.259], [4.989, 2.241, 5.994], [10.985, 13.751, 3.651], [2.846, 1.89, 0.034], [10.912, 3.354, 12.559], [2.694, 13.548, 8.236], [13.046, 4.278, 8.659], [9.192, 10.645, 4.768], [3.745, 5.891, 8.948], [6.382, 11.568, 13.26], [2.127, 0.276, 1.591], [11.121, 4.631, 7.242], [1.142, 7.278, 3.768], [13.324, 13.054, 0.816], [8.923, 7.974, 12.944], [3.681, 3.506, 9.199], [13.381, 11.654, 4.515], [10.576, 6.72, 10.361], [4.959, 8.222, 12.493], [12.779, 7.182, 1.171], [9.306, 7.046, 3.954], [1.289, 2.118, 4.19], [4.285, 0.746, 13.117], [9.431, 13.077, 0.13], [11.5, 2.418, 1.678], [8.868, 1.614, 5.756], [2.964, 9.232, 8.111], [13.871, 13.796, 5.365], [1.425, 13.675, 11.554], [13.222, 8.605, 10.32], [4.512, 10.328, 9.495], [0.876, 10.545, 4.85], [0.876, 6.419, 12.124], [14.44, 7.343, 7.147], [2.731, 3.24, 11.34], [14.048, 9.835, 13.549], [9.383, 1.933, 9.32], [1.586, 10.198, 12.583], [10.731, 8.912, 4.465], [12.879, 12.268, 11.463], [8.425, 6.213, 11.346], [7.031, 5.269, 7.591], [14.496, 3.181, 5.853], [5.292, 9.429, 1.187], [10.261, 10.198, 9.839], [5.172, 4.204, 0.718], [9.379, 0.493, 11.252], [13.423, 5.132, 0.204], [10.698, 11.308, 11.802]]}}, "run_times": ["melt and quench on a learned NEP in LAMMPS, and an anneal on PET-MAD-S 1.6, 6 runs (100 atoms): 700 to 732 s each on 4 vCPUs (Intel Xeon).", "r²SCAN+rVV10 relaxation in VASP, 6 runs (100 atoms): 692 to 1,727 s each on 16 vCPUs (AMD EPYC, Intel Xeon).", "r²SCAN response to a field in VASP, 4 runs (100 atoms): 1,828 to 3,746 s each on 16 vCPUs (AMD EPYC, Intel Xeon).", "r²SCAN+rVV10 force constants in VASP, 3 runs (100 atoms): 477 to 1,543 s each on 16 vCPUs (AMD EPYC, Intel Xeon).", "r²SCAN+rVV10 elastic constants in VASP, 6 runs (100 atoms): 804 to 1,468 s each on 16 vCPUs (AMD EPYC, Intel Xeon).", "HSE06 levels in VASP, 4 runs (100 atoms): 191 to 447 s each on 16 vCPUs (AMD EPYC, Intel Xeon).", "r²SCAN optical spectrum in VASP, 4 runs (100 atoms): 431 to 1,025 s each on 16 vCPUs (AMD EPYC, Intel Xeon).", "r²SCAN+rVV10 force constants in VASP, with no result: 467 s on 16 vCPUs (AMD EPYC)."]}